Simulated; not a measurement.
{"formula": "CaAlSi", "space_group": "P6_3/mmc", "property": "electric field gradients and quadrupole couplings", "method": {"name": "r²SCAN", "program": "dft", "known_error": "In our tests on 74 crystals, 83 quadrupole couplings of various elements lay typically 10% from the measured ones, and within 25% four times in five, though small ones can be far off."}, "notes": ["The gradients are for atoms at rest. Vzz is the tensor's principal value of largest size. A coupling is the size of eQVzz/h, for the isotope's tabulated quadrupole moment Q (Stone, IAEA, INDC(NDS)-0833, 2021). A site's number counts its element's sites in the structure's order."], "caution": "Some of these results are doubtful; see the notes after them.", "values": {"sites": {"Ca1": {"Vzz_1e21_V_per_m2": 0.3, "asymmetry": 0.0, "isotope": "43Ca", "quadrupole_coupling_size_MHz": 0.293, "highest_NQR_line_MHz": 0.063}, "Ca2": {"Vzz_1e21_V_per_m2": 0.98, "asymmetry": 0.0, "isotope": "43Ca", "quadrupole_coupling_size_MHz": 0.963, "highest_NQR_line_MHz": 0.206}, "Al1": {"Vzz_1e21_V_per_m2": 1.69, "asymmetry": 0.0, "Vzz_axis": "along c", "isotope": "27Al", "quadrupole_coupling_size_MHz": 5.98, "highest_NQR_line_MHz": 1.79}, "Al2": {"Vzz_1e21_V_per_m2": 0.93, "asymmetry": 0.0, "Vzz_axis": "along c", "isotope": "27Al", "quadrupole_coupling_size_MHz": 3.29, "highest_NQR_line_MHz": 0.986}, "Si1": {"Vzz_1e21_V_per_m2": -0.01}, "Si2": {"Vzz_1e21_V_per_m2": 0.47, "asymmetry": 0.0}}}, "structure": {"cell": {"a": 4.191, "c": 26.361}, "sites": [["Ca", "2a", 0, 0, 0], ["Ca", "4e", 0, 0, 0.1676], ["Al", "2c", "1/3", "2/3", 0.25], ["Al", "4f", "1/3", "2/3", 0.0899], ["Si", "2d", "1/3", "2/3", 0.75], ["Si", "4f", "1/3", "2/3", 0.5786]], "relaxed_in": "r²SCAN", "starting_structure": "a calculated one from the Materials Project"}, "ground_state": {"method": "r²SCAN", "program": "dft", "energy_above_hull_meV_per_atom": 0, "magnetic_order": "none"}, "notes_on_the_results": {"notes": ["By Löwdin's projections, Al1's p orbital along the axis of Vzz holds 0.86 electrons, and the two across it 0.73 each on average; Al2's p orbital along the axis of Vzz holds 0.90 electrons, and the two across it 0.72 each on average. These counts move charge from anions to cations, so they compare only between sites with like neighbours, and to about 0.03 electron. In our tests an imbalance of under 0.2 electron followed the gradient poorly.", "At Ca1, Ca2, Si1 and Si2, a coarser mesh of k-points may change the gradient by up to a quarter, or by 0.04 × 10²¹ V/m² where it is small.", "At Si1 the asymmetry comes out as 0.00. Only Vzz is given as a value, and it shows only that the gradient is near zero, since in a metal so small a one may be mostly the k-mesh's noise."]}, "run_times": {"this_property": ["r²SCAN single point with electric field gradients, 2 runs (18 atoms): 6 s (288 k-points) and 8 s (675 k-points) on 16 vCPUs (AMD EPYC).", "r²SCAN single point (18 atoms, 288 k-points): 9 s on 16 vCPUs (AMD EPYC).", "Together these used 6.1 vCPU-minutes."]}}